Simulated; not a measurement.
{"formula": "Nb3SeBr7", "space_group": "P3m1", "property": "lattice thermal conductivity", "of": {"temperature_K": 300}, "method": {"name": "the phonons' Boltzmann equation with three-phonon, four-phonon and isotope scattering, and wave-like tunnelling between branches, on forces from r²SCAN+rVV10", "program": "The DFT code, phono3py 4.13 and FourPhonon 1.3, with our own scripts for the force constants", "known_error": "In our test of r²SCAN+rVV10 near 300 K on 14 crystals of layers or chains, and none of molecules, it was typically a factor of 1.4 from the measured value, and mostly too high."}, "notes": ["The crystal is taken as perfectly ordered, and any mixing of its elements on one kind of site, as in a solid solution, would usually lower the conductivity, and greatly if their masses differ widely.", "The conductivity is a mean over directions, for the perfect lattice as it is at 0 K, whether or not that survives to this temperature.", "The force constants were fitted to the forces in 128 randomly displaced supercells, with Born charges found by perturbation theory with r²SCAN.", "Across weak bonds the value is the least sure: in three layered crystals, other random supercells moved it by 11 to 24%, and the ratio of the best direction to the worst by up to 37%.", "The strongest bonds set the cubic forces' share, which says little of a loosely held atom.", "The carriers' medians are weighted by the heat that each mode carries, and that of the free path needn't be the product of the other two. These medians follow whichever modes still carry the heat, so more scattering can raise them.", "The carriers' speed along a direction is only its part that way, and the figures that name no direction are of the mean.", "Branches are counted from the lowest at each wavevector.", "The phonons' mesh has 891 wavevectors, and a listed mode's share of the heat is that of all its equivalent wavevectors together. The modes nearest Γ also stand for the longer waves that the mesh misses, so their shares, and those of the lowest frequencies, depend on the mesh.", "Tunnelling between branches is in the conductivity, and is left out of the shares of the heat and of the medians.", "An element's sites are numbered in the order in which the structure lists them.", "Wavevectors q are in the reciprocal axes of the conventional cell."], "caution": "The crystal's structure or ground state is in some doubt; see the notes after the results.", "structure": {"cell": {"a": 7.137, "c": 6.431}, "sites": [["Nb", "3d", 0.1356, 0.8644, 0], ["Se", "1a", 0, 0, 0.2918], ["Br", "1b", "1/3", "2/3", 0.7791], ["Br", "3d", 0.5013, 0.4987, 0.2234], ["Br", "3d", 0.8308, 0.1692, 0.738]], "relaxed_in": "r²SCAN+rVV10", "starting_structure": "a calculated one, made by putting other elements into a structure from the Materials Project or the Crystallography Open Database and relaxing it with the learned potential PET-OMat"}, "values": {"conductivity_W_per_m_K": 4.0, "conductivity_by_axis_W_per_m_K": {"a": 5.4, "b": 5.4, "c": 1.1}, "isotopically_pure_conductivity_W_per_m_K": 4.0, "conductivity_in_100_nm_grains_W_per_m_K": 2.5, "conductivity_by_axis_within_one_100_nm_grain_W_per_m_K": {"a": 3.4, "b": 3.4, "c": 0.67}, "frequency_below_which_heat_is_carried_in_100_nm_grains_cm-1": {"50%": 44, "90%": 90}, "percent_of_heat_by_the_lowest_three_branches_in_100_nm_grains": 83, "lattice_thermal_diffusivity_mm2_per_s": 2.6, "isochoric_heat_capacity_MJ_per_m3_K": 1.52, "heat_carriers": {"median_free_path_nm": 55, "median_speed_km_per_s": 2.2, "median_lifetime_ps": 19, "percent_of_heat_capacity_that_carries_half_the_heat": 1.3}, "heat_carriers_along_the_best_direction": {"median_speed_km_per_s": 1.9, "median_lifetime_ps": 19, "percent_of_heat_capacity_that_carries_half_the_heat": 0.82}, "heat_carriers_along_the_worst_direction": {"median_speed_km_per_s": 1.2, "median_lifetime_ps": 28, "percent_of_heat_capacity_that_carries_half_the_heat": 0.31}, "frequency_below_which_heat_is_carried_cm-1": {"50%": 37, "90%": 76}, "percent_of_heat_by_frequency_cm-1": {"0 to 20": 14, "20 to 40": 39, "40 to 60": 31, "60 to 80": 7, "80 to 100": 4, "100 to 120": 1, "over 120": 5}, "percent_of_heat_by_branch": {"1": 26, "2": 30, "3": 33, "4": 1, "5": 1, "6": 3, "7 to 33": 7}, "modes_that_carry_the_most_heat": [{"branch": 3, "at": "q = (1/9, 0, 0)", "equivalent_wavevectors": 6, "frequency_cm-1": 26, "speed_km_per_s": 4.3, "lifetime_ps": 46, "percent_of_heat": 4.1}, {"branch": 3, "at": "q = (0, 1/9, 1/11)", "equivalent_wavevectors": 6, "frequency_cm-1": 27, "speed_km_per_s": 4.2, "lifetime_ps": 49, "percent_of_heat": 3.3}, {"branch": 2, "at": "q = (1/9, 0, 0)", "equivalent_wavevectors": 6, "frequency_cm-1": 16, "speed_km_per_s": 2.6, "lifetime_ps": 91, "percent_of_heat": 2.9}, {"branch": 3, "at": "q = (1/9, 0, 1/11)", "equivalent_wavevectors": 6, "frequency_cm-1": 27, "speed_km_per_s": 4.1, "lifetime_ps": 42, "percent_of_heat": 2.9}, {"branch": 2, "at": "q = (1/9, 0, 1/11)", "equivalent_wavevectors": 6, "frequency_cm-1": 16, "speed_km_per_s": 2.4, "lifetime_ps": 82, "percent_of_heat": 1.9}, {"branch": 3, "at": "q = (1/9, 1/9, 1/11)", "equivalent_wavevectors": 12, "frequency_cm-1": 44, "speed_km_per_s": 3.8, "lifetime_ps": 19, "percent_of_heat": 1.8}, {"branch": 2, "at": "q = (0, 1/9, 1/11)", "equivalent_wavevectors": 6, "frequency_cm-1": 17, "speed_km_per_s": 2.5, "lifetime_ps": 64, "percent_of_heat": 1.6}, {"branch": 3, "at": "q = (0, 1/9, 2/11)", "equivalent_wavevectors": 6, "frequency_cm-1": 29, "speed_km_per_s": 3.5, "lifetime_ps": 38, "percent_of_heat": 1.5}], "heat_capacity_weighted_anharmonic_linewidth_percent_of_frequency": 0.93, "cubic_forces_at_classical_thermal_displacements_percent_of_harmonic": 15, "four_phonon_percent_of_heat_carrying_phonons_scattering": 4, "tunnelling_percent_of_conductivity": 2}, "ground_state": {"method": "r²SCAN+rVV10", "program": "dft", "energy_above_hull_meV_per_atom": 0, "magnetic_order": "none"}, "notes_on_the_results": {"notes": ["The conductivity would be 4% higher without four-phonon scattering, and 5% lower in the relaxation-time approximation.", "Our own correction for the longest sound waves, which phono3py's mesh samples poorly, gives 9% of the conductivity.", "The grains' walls are taken to scatter every phonon. The conductivity in grains includes 0.08 W/(m K) of tunnelling, which was calculated again with the walls' scattering added to the modes' widths. The values by axis within one grain include tunnelling.", "By the fitted force constants, the lowest optical mode at Γ is 71 cm⁻¹, with 99% of its kinetic energy on Br (73% on Br2 and 25% on Br3); and the lowest mode of the waves that double the cell, at A, is 20 cm⁻¹, moving the atoms mostly perpendicular to c, with 60% of its kinetic energy on Br (28% on Br2 and 23% on Br3) and 32% on Nb. Under 40 cm⁻¹ the fit can be off by tens of cm⁻¹, and can hide a weak instability. A mode can be low because its atoms are heavy, so these shares needn't show which atom is held most loosely.", "A separate calculation of its harmonic spectrum, by frozen waves, found no imaginary mode at its own wavevectors.", "The remaining notes are on the crystal's structure and ground state.", "At its size, the gap in r²SCAN+rVV10 is typically 20 to 40% too narrow, by our tests, and can be under half the real one."]}, "run_times": {"this_property": ["Drawing of randomly displaced supercells: 2 s on 4 vCPUs (AMD EPYC).", "r²SCAN+rVV10 single point, 132 runs: from 7 s (44 atoms, 6 k-points) to 37 s (55 atoms, 9 k-points) on 16 vCPUs (Intel Xeon), summing to 34 min.", "r²SCAN DFPT permittivity and Born charges with their ground state (11 atoms, 5×5×5 k-mesh, further k-points of its own for the field's response): 18 s on 16 vCPUs (Intel Xeon).", "phono3py and FourPhonon, phonon Boltzmann transport with three-phonon scattering and randomly sampled four-phonon processes, after a fit of force constants to given forces (11 atoms, 891 three-phonon q-points): 4.7 min on 16 vCPUs (AMD EPYC).", "Together these used 10 vCPU-hours."]}}